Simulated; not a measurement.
{"material": "amorphous HfSiO₄", "defect": "Pb in place of Hf", "method": "These results are calculated by density functional theory, in the hybrid HSE06 unless a key names another functional. The film is modelled by 6 periodic cells, with no surface, which were chosen from 8 for a low energy, a wide gap and few dangling bonds. First the learned potential PET-MAD-S 1.6 quenched them from the melt at about 70 K/ps, with springs to keep hot anions from pairing. r²SCAN then aged each by keeping whichever of over 100 local disturbances lowered it, and r²SCAN+rVV10 relaxed it to zero stress. Plain r²SCAN then relaxed its atoms once more. Each site is a random Hf atom of a cell. The film only relaxes about the defect, and isn't melted or annealed with it, so an impurity that was there during growth may be bonded otherwise. Our plane-wave PAW DFT code relaxed each charge at fixed volume and spin, first in r²SCAN (500 eV) from distorted starts and from the neighbouring charges' structures, and then in HSE06 (450 eV) from the best of those, at Γ. Spin–orbit coupling and zero-point motion are left out. Charged cells have Kumagai and Oba's correction, and vertical levels that of Gake et al., both in our own code, with the film's dielectric constants from perturbation theory in r²SCAN, at Γ in one to three of its cells.", "known_error": "In our tests, mostly on vacancies, H and main-group guests in oxides and nitrides, a site's thermodynamic level in HSE06 moved by 0.05 eV in VASP at the same structures (root mean square), by 0.2 in a cell four times as large, and by 0.2 with 60% more starts, which moved a mean of six sites by 0.1. Most hardly moved, and a few by 1 eV or more. Those starts moved HSE06's vertical levels by 0.4 eV, and formation energies in both HSE06 and r²SCAN by 0.2, apart from two sites in Si₃N₄. Where we compared them, HSE06's gaps of such cells lay from about 1.5 eV under measured ones (SiO₂ and AlN) to about 1 over (Nb₂O₅), so whether a level near an edge is in a real film's gap isn't settled.", "check_against_measurements": "In HSE06, eleven vertical levels in amorphous oxides were 0.9 eV from measured absorption, photoemission and detrapping energies (root mean square), which misses our bar of 0.6, though an absorption also has the attraction that these leave out. The error in a change was 1.2 eV, against 2.1 for predicting none. HSE06's thermodynamic levels in two silicate glasses failed against redox potentials in melts: under 80% of pairs were in order, and changes were worse than predicting none. A melt compensates each charge and these cells don't, and the errors follow the defect's charge, by about 1 eV for each unit.", "definitions": "A level is the Fermi level at which two relaxed charges are equal in energy, whatever barrier lies between them. A vertical level keeps the atoms of its first charge, and has no attraction between electron and hole. Each method's edges are its own highest filled and lowest empty levels of the same cell with nothing added. They can be tail states, and they and the film's own traps can lie on the miscoordinated atoms that a fast quench leaves. U is the level at which a charge gains an electron less that at which it loses one. It is given only at sites where every carrier is on or beside the defect, and the spin on the Pb changes in both steps with no bond between anions made or broken, so its mean needn't be the difference of the mean levels. A carrier counts as spread if under about half of it lies in a sphere of 15 atoms' volume. So small a cell can't hold a shallow, hydrogen-like state. A state with no unpaired electron is spin-restricted. Each method has its own state of each charge, which is the lowest that it found, except that one with a spread carrier has to be 0.7 eV lower to count, and one with a carrier trapped elsewhere 0.5 eV. Charges that weren't tried can be lower, as the film itself can trap further carriers. A bond is any contact within 0.45 Å of the covalent radii's sum that no third atom bridges at over 80°. Formation energies have the Fermi level at the method's own valence edge, and exchange atoms with fcc Pb and hcp Hf. They leave out what the glass itself gained, where undoing the defect shows a gain. If the Pb held all the change, its formal valence would be the charge plus 4. An atom's spin or share is that in its Voronoi cell.", "charges_tried": ["+1", "0", "−1", "−2"], "site": "1 of 6", "place_angstrom": [1.31, 0.48, 5.88], "bonds_of_the_Hf_that_was_there_in_r2scan": "O at 2.12, O at 2.15, O at 2.15, O at 2.17, O at 2.19, O at 2.21, O at 2.29, O at 2.53 Å", "the_host_cells_atoms_by_number_of_bonds_in_r2scan": {"Hf": {"5": 2, "6": 12, "7": 2, "8": 2}, "O": {"2": 36, "3": 31, "4": 5}, "Si": {"4": 17, "5": 1}}, "structure_before_relaxing_made_from_the_r2scan_host": {"lattice_angstrom": [[11.572, 0.355, 0.356], [0.357, 11.033, -0.283], [0.352, -0.285, 11.253]], "positions_angstrom": {"Hf1": [3.25, 3.2, 6.67], "Hf2": [8.77, 5.44, 6.01], "Hf3": [0.59, 6.2, 6.61], "Hf4": [2.67, 8.62, 6.15], "Hf5": [2.84, 6.57, 9.41], "Hf6": [0.67, 9.71, -0.12], "Hf7": [3.5, 2.41, 3.36], "Hf8": [0.32, 1.63, 1.77], "Hf9": [6.57, 3.13, 6.55], "Hf10": [3.47, 0.75, 0.31], "Hf11": [0.49, 3.52, 4.79], "Hf12": [5.27, 6.72, 6.67], "Hf13": [10.59, 7.65, 10.1], "Hf14": [1.68, 0.74, 9.2], "Hf15": [11.48, 4.37, 10.07], "Hf16": [6.05, 4.79, 9.26], "Hf17": [9.54, 1.51, 6.75], "O18": [0.95, 11.45, 3.17], "O19": [2.25, 2.2, 5.0], "O20": [1.36, 9.3, 1.7], "O21": [9.23, 7.22, 6.86], "O22": [10.44, 0.63, 1.52], "O23": [2.72, 4.37, 1.02], "O24": [3.57, 7.61, -0.39], "O25": [12.03, 2.6, 9.55], "O26": [6.79, 7.86, 6.3], "O27": [2.51, 6.87, 7.48], "O28": [1.27, 7.74, 10.05], "O29": [8.77, 8.81, 4.76], "O30": [7.35, 1.3, 6.93], "O31": [4.82, 6.25, 8.56], "O32": [0.79, 5.78, 1.98], "O33": [4.19, 7.6, 5.08], "O34": [7.98, 6.93, 1.69], "O35": [8.7, 7.55, 10.51], "O36": [-0.24, 2.93, 3.08], "O37": [8.14, 6.01, 4.29], "O38": [10.87, 5.4, 5.78], "O39": [4.35, 8.7, 7.47], "O40": [11.38, 2.32, 6.17], "O41": [5.96, 10.83, 7.88], "O42": [2.33, 1.64, 7.45], "O43": [4.88, 3.63, 7.69], "O44": [1.59, -0.82, 7.57], "O45": [10.54, 9.04, 8.75], "O46": [7.94, 2.31, 10.97], "O47": [0.63, 8.27, 6.69], "O48": [7.37, 4.51, 2.29], "O49": [1.61, 0.21, 11.35], "O50": [9.88, 5.38, 2.55], "O51": [4.13, 5.16, 5.46], "O52": [1.75, 9.58, 4.54], "O53": [8.53, -0.8, 2.84], "O54": [9.13, 0.39, 5.13], "O55": [3.86, 10.68, 9.33], "O56": [8.26, 9.83, 7.06], "O57": [7.31, 3.33, 8.68], "O58": [2.26, 4.65, 9.83], "O59": [8.8, 3.46, 6.42], "O60": [4.78, 4.02, 10.45], "O61": [3.35, 6.24, 2.9], "O62": [3.01, 2.12, 10.37], "O63": [1.59, 4.37, 6.51], "O64": [11.44, 6.11, 8.83], "O65": [4.05, 9.95, 0.64], "O66": [9.31, 1.62, 8.73], "O67": [11.15, 5.99, 11.46], "O68": [11.04, 9.53, 3.81], "O69": [12.18, 10.65, 9.55], "O70": [4.76, 1.98, 5.74], "O71": [7.08, 1.96, 2.25], "O72": [11.33, 11.1, 6.94], "O73": [7.05, 5.64, 10.69], "O74": [2.15, 4.15, 3.54], "O75": [9.59, 4.01, 9.84], "O76": [5.38, 1.24, 0.36], "O77": [3.33, -0.32, 5.83], "O78": [6.33, 10.63, 5.29], "O79": [10.3, 9.41, 0.4], "O80": [6.86, 3.3, 4.59], "O81": [6.02, 8.14, 0.68], "O82": [4.99, 3.48, 2.77], "O83": [5.7, 8.91, 9.7], "O84": [4.37, 0.65, 3.6], "O85": [2.46, 1.77, 1.84], "O86": [7.9, 0.17, 0.53], "O87": [1.85, 6.72, 5.0], "O88": [11.48, 3.96, 0.87], "O89": [6.81, 5.27, 6.91], "Si90": [6.59, 3.31, 3.01], "Si91": [7.07, 10.86, 6.71], "Si92": [3.26, 3.67, 10.72], "Si93": [2.26, 5.2, 2.3], "Si94": [9.12, -0.37, 1.41], "Si95": [0.91, 9.81, 3.16], "Si96": [11.12, 5.43, 1.56], "Si97": [4.96, 9.76, 8.54], "Si98": [8.31, 8.41, 6.26], "Si99": [9.52, 10.05, 4.04], "Si100": [4.74, 8.7, -0.11], "Si101": [7.26, 7.19, 0.26], "Si102": [11.75, 9.94, 8.05], "Si103": [6.94, 1.49, 0.7], "Si104": [8.58, 2.77, 9.56], "Si105": [3.35, 6.29, 4.53], "Si106": [4.61, 0.39, 5.17], "Si107": [8.31, 5.74, 2.7], "Pb108": [1.31, 0.48, 5.88]}}, "gap_in_hse06_ev": 5.88, "gap_in_r2scan_ev": 4.72, "levels": [{"charges": "+1/0", "above_valence_edge_in_hse06_ev": 0.71, "below_conduction_edge_in_hse06_ev": 5.17, "above_valence_edge_in_r2scan_ev": 0.08, "notes_on_hse06": ["Here the spin changes on the atoms beside the Pb, and hardly on the Pb itself."]}, {"charges": "0/−1", "above_valence_edge_in_hse06_ev": 2.59, "below_conduction_edge_in_hse06_ev": 3.29, "above_valence_edge_in_r2scan_ev": 1.69}, {"charges": "−1/−2", "above_valence_edge_in_hse06_ev": 2.35, "below_conduction_edge_in_hse06_ev": 3.52, "above_valence_edge_in_r2scan_ev": 1.62}, {"charges": "0/−2", "above_valence_edge_in_hse06_ev": 2.47, "below_conduction_edge_in_hse06_ev": 3.41, "above_valence_edge_in_r2scan_ev": 1.66}], "vertical_levels": [{"from_charge": "+1", "to_charge": "0", "above_valence_edge_in_hse06_ev": 2.3, "below_conduction_edge_in_hse06_ev": 3.58}, {"from_charge": "0", "to_charge": "−1", "above_valence_edge_in_hse06_ev": 4.16, "below_conduction_edge_in_hse06_ev": 1.72}, {"from_charge": "−1", "to_charge": "0", "above_valence_edge_in_hse06_ev": 1.27, "below_conduction_edge_in_hse06_ev": 4.61}, {"from_charge": "−1", "to_charge": "−2", "above_valence_edge_in_hse06_ev": 3.61, "below_conduction_edge_in_hse06_ev": 2.27}, {"from_charge": "−2", "to_charge": "−1", "above_valence_edge_in_hse06_ev": 1.28, "below_conduction_edge_in_hse06_ev": 4.6}], "u_by_charge_in_hse06_ev": {"−1": -0.23}, "states_in_hse06": [{"charge": "+1", "unpaired_electrons": 1, "carriers": "on or beside the defect", "lowest_of_the_charges_tried_at_fermi_levels": "below 0.71 eV", "formation_energy_in_r2scan_ev": 8.87, "correction_included_in_hse06_ev": 0.1, "bonds_of_the_added_Pb": "O at 2.08, O at 2.18, O at 2.18, O at 2.22, O at 2.25, O at 2.29, O at 2.48 Å", "atoms_with_most_spin": [{"atom": "O44", "spin": 0.7, "from_the_added_atom_angstrom": 2.2, "bonds": "Hf at 2.18, Pb at 2.22, Hf at 2.23 Å"}, {"atom": "O77", "spin": 0.18, "from_the_added_atom_angstrom": 2.2, "bonds": "Si at 1.65, Pb at 2.25, Hf at 2.37 Å"}, {"atom": "O69", "spin": 0.1, "from_the_added_atom_angstrom": 4.0, "bonds": "Si at 1.66, Hf at 2.17, Hf at 2.25 Å"}], "other_minima": [{"uncorrected_energy_over_this_in_hse06_ev": 0.27, "unpaired_electrons": 1, "carriers": "some trapped elsewhere in the film"}], "unpaired_electrons_tried_in_either_method": [1], "starts": {"HSE06": 4, "r²SCAN": 14}, "largest_force_ev_per_angstrom": 0.026, "relaxed_positions_of_atoms_that_moved_over_0.15_angstrom": {"Hf14": [1.77, 0.87, 9.17], "O18": [0.92, 11.32, 3.03], "O20": [1.31, 9.16, 1.59], "O42": [2.66, 1.93, 7.75], "O43": [4.98, 3.8, 7.61], "O44": [1.85, -0.5, 7.41], "O45": [10.38, 9.0, 8.79], "O47": [0.73, 8.35, 6.84], "O52": [1.77, 9.45, 4.42], "O69": [12.37, 10.55, 9.31], "Si95": [0.87, 9.66, 3.04], "Si102": [11.51, 9.86, 8.06], "Pb108": [1.21, 0.43, 5.51]}}, {"charge": "0", "unpaired_electrons": 0, "lowest_of_the_charges_tried_at_fermi_levels": "above 0.71 eV and below 2.47 eV", "formation_energy_in_r2scan_ev": 8.96, "bonds_of_the_added_Pb": "O at 2.09, O at 2.11, O at 2.14, O at 2.18, O at 2.25, O at 2.50, O at 2.53 Å", "unpaired_electrons_tried_in_either_method": [0], "starts": {"HSE06": 1, "r²SCAN": 8}, "largest_force_ev_per_angstrom": 0.021, "relaxed_positions_of_atoms_that_moved_over_0.15_angstrom": {"Hf7": [3.52, 2.58, 3.22], "O18": [1.0, 11.38, 3.05], "O19": [2.37, 2.33, 4.93], "O42": [2.53, 1.8, 7.58], "O44": [1.68, -0.64, 7.43], "O45": [10.37, 8.95, 8.82], "O47": [0.65, 8.27, 6.85], "O48": [7.55, 4.42, 2.29], "O69": [12.23, 10.54, 9.46], "O72": [11.08, 10.94, 7.02], "O77": [3.46, -0.32, 5.66], "O82": [5.08, 3.61, 2.76], "O84": [4.47, 0.88, 3.56], "Si102": [11.51, 9.85, 8.11], "Si106": [4.72, 0.5, 5.1], "Pb108": [1.48, 0.49, 5.68]}}, {"charge": "−1", "unpaired_electrons": 1, "carriers": "on or beside the defect", "formation_energy_in_r2scan_ev": 10.65, "correction_included_in_hse06_ev": 0.24, "bonds_of_the_added_Pb": "O at 2.27, O at 2.29, O at 2.32, O at 2.35, O at 2.50, O at 2.50, O at 2.50 Å", "atoms_with_most_spin": [{"atom": "Pb108", "spin": 0.32}, {"atom": "O40", "spin": 0.16, "from_the_added_atom_angstrom": 2.3, "bonds": "Hf at 1.98, Hf at 2.07, Pb at 2.27 Å"}, {"atom": "O77", "spin": 0.11, "from_the_added_atom_angstrom": 2.3, "bonds": "Si at 1.61, Hf at 2.28, Pb at 2.32 Å"}], "unpaired_electrons_tried_in_either_method": [1], "starts": {"HSE06": 1, "r²SCAN": 12}, "largest_force_ev_per_angstrom": 0.035, "relaxed_positions_of_atoms_that_moved_over_0.15_angstrom": {"O18": [1.02, 11.32, 2.94], "O19": [2.32, 2.37, 5.01], "O20": [1.31, 9.12, 1.57], "O40": [11.27, 2.46, 6.2], "O42": [2.46, 1.7, 7.59], "O52": [1.96, 9.33, 4.28], "O72": [11.16, 11.05, 7.03], "O77": [3.41, -0.43, 5.89], "Si95": [0.99, 9.68, 3.04]}}, {"charge": "−2", "unpaired_electrons": 0, "carriers": "on or beside the defect", "lowest_of_the_charges_tried_at_fermi_levels": "above 2.47 eV", "formation_energy_in_r2scan_ev": 12.27, "correction_included_in_hse06_ev": 0.81, "bonds_of_the_added_Pb": "O at 2.37, O at 2.37, O at 2.53, O at 2.55, O at 2.55 Å", "unpaired_electrons_tried_in_either_method": [0, 2], "starts": {"HSE06": 1, "r²SCAN": 19}, "largest_force_ev_per_angstrom": 0.024, "relaxed_positions_of_atoms_that_moved_over_0.15_angstrom": {"Hf4": [2.71, 8.74, 6.02], "O18": [1.11, 11.2, 2.78], "O19": [2.33, 2.41, 5.04], "O20": [1.3, 8.97, 1.49], "O26": [6.82, 7.84, 6.15], "O36": [-0.1, 2.8, 3.15], "O40": [11.18, 2.6, 6.27], "O42": [2.49, 1.69, 7.63], "O44": [1.56, -0.96, 7.71], "O45": [10.74, 8.83, 8.69], "O47": [0.62, 8.37, 6.41], "O52": [2.1, 9.17, 4.12], "O72": [11.1, 11.06, 7.12], "O77": [3.46, -0.51, 5.91], "O87": [1.82, 6.53, 4.99], "Si95": [1.08, 9.56, 2.96], "Si99": [9.67, 10.08, 4.07], "Pb108": [1.13, 0.45, 5.63]}}]}